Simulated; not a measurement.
{"material": "AlN with Be on 25% of the cation sites and Ti on 25% of the cation sites, stress-free", "series": ["AlN with 12 X on cation sites and 12 Ti on cation sites, in a cell of 48 formula units, stress-free: the element X changes", "AlN with n Be on cation sites and n Ti on cation sites, in a cell of 48 formula units, stress-free: the number n changes", "AlN with 12 Be on cation sites and 12 X on cation sites, in a cell of 48 formula units, stress-free: the element X changes"], "method": "Plane-wave PAW DFT in our DFT code, with static nuclei, in a neutral periodic cell of 48 formula units, Al24Be12Ti12N48. Structures were searched with the learned potential PET-MAD, which also proposed the steps, and relaxed on r²SCAN+rVV10's forces at the k-point (¼, ¼, ¼). Values in r²SCAN, PBEsol and LDA are each relaxed again in that functional, on its own lattice, and HSE06's are single points on the r²SCAN+rVV10 structures. Energies, gaps and charges are taken on four k-points that include Γ, after a search for lower electronic states, which also tries spin in the main method, and in the others if the gap is narrow. A gap is between the last filled and the first empty level there, a defect's included. The smooth cutoff is centred at 570 eV, or 510 eV in HSE06. The cell's size and c/a are free, and it keeps its hexagonal or cubic shape. The cations are in one fixed quasi-random arrangement. Coordinations are Hoppe's effective ones, with their weighted bond lengths. The layered structure is the wurtzite's own cell, relaxed with each column's mean buckling held at zero, so it needn't be a minimum. Rock salt and zinc blende have a quasi-random arrangement of their own. Two cells' levels are lined up by the mean electrostatic potential at their N atoms. There is no vibrational, surface or interface energy.", "known_errors": ["The checks against measurements give mean differences, for r²SCAN+rVV10 unless another method is named. Our marks were set beforehand. A value's is in brackets, and changes between compositions or stresses have to be within 50% of their size, with 80% going the right way.", "The lattice constant a, against AlScN and GaScN films: 0.8% off on 13 values (mark 1%); the changes are 31% off; 9 of 9 go the right way. This met our marks.", "The ratio c/a, against AlScN, AlBN, GaScN and ZnMgO films: 0.9% off on 20 values (mark 1.5%); the changes are 33% off; 12 of 12 go the right way. This met our marks.", "The HSE06 gap, against AlScN, AlBN, AlYN and ZnMgO films: 12% off on 13 values (mark 10%); the changes are 39% off; 7 of 8 go the right way. This missed our marks.", "The dopant's share past which rock salt is lower than wurtzite, against where it first appears in films: 33% off on 4 values (mark 25%). This missed our marks. It's 49% against 35 to 40% in AlScN, 37% against 58% in ZnMgO, and 19% against 30% in AlCrN.", "Other dopants weren't checked, nor the effects of vacancies or strain.", "VASP's r²SCAN+rVV10 differs by 1% on 7 energies (of 339 meV per formula unit on average).", "In undoped crystals, on 33 energies (of 350 meV per formula unit on average), the differences from the RPA are 3% for r²SCAN+rVV10, 5% for r²SCAN, 9% for PBEsol, 6% for LDA and 4% for HSE06.", "A doped cell's stress-free phases are searched twice, the second time harder. So a lower form may remain.", "Another quasi-random arrangement of the dopants changed 36 energies between phases by 5% on average, and 27 meV per formula unit at most."], "energy_over_the_wurtzite_phase_meV_per_formula_unit": {"layered hexagonal (held flat)": {"r²SCAN+rVV10": 104.6, "r²SCAN": 112.6, "PBEsol": 73.6, "LDA": 68.5, "HSE06": 106.1, "methods_agree_on_the_sign": "yes"}, "rock salt": {"r²SCAN+rVV10": 199.9, "r²SCAN": 234.2, "PBEsol": 127.7, "LDA": 110.3, "HSE06": 202.0, "methods_agree_on_the_sign": "yes"}, "zinc blende": {"r²SCAN+rVV10": 73.6, "r²SCAN": 72.5, "PBEsol": 70.8, "LDA": 75.8, "HSE06": 77.0, "methods_agree_on_the_sign": "yes"}}, "lowest_of_these": {"r²SCAN+rVV10": "wurtzite", "r²SCAN": "wurtzite", "PBEsol": "wurtzite", "LDA": "wurtzite", "HSE06": "wurtzite"}, "changes": {"from": "AlN, stress-free", "the layered hexagonal (held flat) phase's energy over the wurtzite phase's, in meV per formula unit": {"r²SCAN+rVV10": -112.8, "r²SCAN": -114.8, "PBEsol": -111.1, "LDA": -112.7, "HSE06": -109.8, "methods_agree_on_the_sign": "yes"}, "the rock salt phase's energy over the wurtzite phase's, in meV per formula unit": {"r²SCAN+rVV10": -101.0, "r²SCAN": -108.0, "PBEsol": -81.0, "LDA": -83.7, "HSE06": -88.4, "methods_agree_on_the_sign": "yes"}, "the zinc blende phase's energy over the wurtzite phase's, in meV per formula unit": {"r²SCAN+rVV10": 25.7, "r²SCAN": 24.2, "PBEsol": 26.3, "LDA": 30.7, "HSE06": 24.7, "methods_agree_on_the_sign": "yes"}, "the wurtzite phase's gap, in eV": {"r²SCAN+rVV10": -2.87, "r²SCAN": -2.84, "PBEsol": -2.46, "LDA": -2.85, "HSE06": -2.71, "methods_agree_on_the_sign": "yes"}, "the wurtzite phase's last filled and first empty levels, in eV": {"HSE06": [0.87, -1.84]}}, "phases": {"wurtzite": {"search": "PET-MAD relaxed 51 starts, of which 51 kept this phase, and r²SCAN+rVV10 refined 5.", "r²SCAN+rVV10": {"a_A": 3.121, "c_A": 4.779, "c_over_a": 1.531, "mean_u": 0.3946, "least_and_most_buckling_of_a_column_A": [0.27, 0.7], "volume_per_cation_site_A3": 20.16, "by_element": {"Al": {"coordination": 4.0, "bond_A": 1.883, "bader_charge_e": 2.5}, "Be": {"coordination": 3.6, "bond_A": 1.778, "bader_charge_e": 1.73}, "Ti": {"coordination": 3.9, "bond_A": 1.922, "bader_charge_e": 2.04}, "N": {"coordination": 3.9, "bond_A": 1.87, "bader_charge_e": -2.19}}}, "r²SCAN": {"a_A": 3.123, "c_A": 4.805}, "PBEsol": {"a_A": 3.129, "c_A": 4.744}, "LDA": {"a_A": 3.107, "c_A": 4.687}, "gap_eV": {"r²SCAN+rVV10": 2.02, "r²SCAN": 2.06, "PBEsol": 1.65, "LDA": 1.57, "HSE06": 2.92}}, "layered hexagonal (held flat)": {"r²SCAN+rVV10": {"a_A": 3.244, "c_A": 4.237, "c_over_a": 1.306, "mean_u": 0.5, "least_and_most_buckling_of_a_column_A": [0.0, 0.0], "volume_per_cation_site_A3": 19.3, "by_element": {"Al": {"coordination": 4.5, "bond_A": 1.929, "bader_charge_e": 2.52}, "Be": {"coordination": 3.3, "bond_A": 1.792, "bader_charge_e": 1.74}, "Ti": {"coordination": 4.5, "bond_A": 1.958, "bader_charge_e": 2.04}, "N": {"coordination": 4.2, "bond_A": 1.908, "bader_charge_e": -2.21}}}, "r²SCAN": {"a_A": 3.247, "c_A": 4.247}, "PBEsol": {"a_A": 3.252, "c_A": 4.212}, "LDA": {"a_A": 3.227, "c_A": 4.171}, "gap_eV": {"r²SCAN+rVV10": 0.51, "r²SCAN": 0.53, "PBEsol": 0.3, "LDA": 0.24, "HSE06": 1.23}, "last_filled_and_first_empty_levels'_shifts_from_the_wurtzite_phase_eV": {"HSE06": [1.29, -0.4]}}, "rock salt": {"search": "PET-MAD relaxed 59 starts, of which 59 kept this phase, and r²SCAN+rVV10 refined 6.", "r²SCAN+rVV10": {"a_A": 4.08, "volume_per_cation_site_A3": 16.98, "by_element": {"Al": {"coordination": 5.9, "bond_A": 2.021, "bader_charge_e": 2.54}, "Ti": {"coordination": 5.7, "bond_A": 2.036, "bader_charge_e": 2.09}, "Be": {"coordination": 3.0, "bond_A": 1.742, "bader_charge_e": 1.74}, "N": {"coordination": 4.8, "bond_A": 1.957, "bader_charge_e": -2.23}}}, "r²SCAN": {"a_A": 4.089}, "PBEsol": {"a_A": 4.071}, "LDA": {"a_A": 4.038}, "gap_eV": {"r²SCAN+rVV10": 1.24, "r²SCAN": 1.27, "PBEsol": 0.86, "LDA": 0.82, "HSE06": 2.0}, "last_filled_and_first_empty_levels'_shifts_from_the_wurtzite_phase_eV": {"HSE06": [0.41, -0.52]}}, "zinc blende": {"search": "PET-MAD relaxed 51 starts, of which 51 kept this phase, and r²SCAN+rVV10 refined 2.", "r²SCAN+rVV10": {"a_A": 4.339, "volume_per_cation_site_A3": 20.42, "by_element": {"Al": {"coordination": 4.0, "bond_A": 1.886, "bader_charge_e": 2.49}, "Ti": {"coordination": 4.0, "bond_A": 1.908, "bader_charge_e": 2.01}, "Be": {"coordination": 3.7, "bond_A": 1.804, "bader_charge_e": 1.73}, "N": {"coordination": 3.9, "bond_A": 1.876, "bader_charge_e": -2.18}}}, "r²SCAN": {"a_A": 4.346}, "PBEsol": {"a_A": 4.338}, "LDA": {"a_A": 4.303}, "gap_eV": {"r²SCAN+rVV10": 2.02, "r²SCAN": 2.07, "PBEsol": 1.67, "LDA": 1.63, "HSE06": 2.74}, "last_filled_and_first_empty_levels'_shifts_from_the_wurtzite_phase_eV": {"HSE06": [-0.27, -0.45]}}}, "r²SCAN+rVV10_structure_of_the_wurtzite_phase": {"cell_A": [[9.364, 0.0, 0.0], [0.0, 10.813, 0.0], [0.0, 0.0, 9.557]], "fractional_positions": {"Al": "0.0076 0.0040 0.0104; 0.1658 0.2479 0.0119; 0.0050 0.0016 0.4971; 0.1696 0.2430 0.5009; 0.0102 0.1662 0.7505; 0.1792 0.4122 0.7512; 0.0041 0.6699 0.2481; 0.0034 0.4973 0.5046; 0.0016 0.6650 0.7484; 0.3218 0.1597 0.2521; 0.4902 0.4066 0.2443; 0.4923 0.2416 0.5212; 0.4872 0.9245 0.2460; 0.4841 0.9325 0.7540; 0.8378 0.2399 0.0010; 0.6677 0.9993 0.4982; 0.8368 0.2434 0.4991; 0.6685 0.1654 0.7561; 0.8316 0.4112 0.7518; 0.6587 0.4967 0.9914; 0.8434 0.9234 0.2458; 0.6638 0.4927 0.5091; 0.8354 0.7520 0.4974; 0.6694 0.6616 0.7573", "Be": "0.0193 0.1593 0.2634; 0.1713 0.4012 0.2573; 0.1695 0.9365 0.2551; 0.1774 0.9410 0.7591; 0.3270 0.0049 0.0099; 0.3157 0.0152 0.5192; 0.3204 0.1592 0.7565; 0.4972 0.4179 0.7602; 0.3318 0.4914 0.0054; 0.3333 0.6603 0.7469; 0.6653 0.9974 0.0060; 0.8340 0.7559 0.0050", "Ti": "0.0069 0.5005 0.9940; 0.1648 0.7627 0.9774; 0.1719 0.7619 0.5086; 0.4888 0.2459 0.9629; 0.5026 0.7596 0.9769; 0.3263 0.6614 0.2112; 0.3336 0.4973 0.4957; 0.5000 0.7540 0.5077; 0.6611 0.1624 0.2364; 0.8390 0.4112 0.2447; 0.6713 0.6682 0.2336; 0.8362 0.9171 0.7591", "N": "0.0100 0.0059 0.2044; 0.1596 0.2519 0.2058; 0.0011 0.1658 0.4442; 0.1645 0.4135 0.4437; 0.0060 0.9973 0.6976; 0.1741 0.2489 0.6965; 0.0027 0.1672 0.9448; 0.1761 0.4169 0.9476; 0.0070 0.5013 0.1955; 0.1605 0.7563 0.1854; 0.0019 0.6660 0.4470; 0.1738 0.9221 0.4429; 0.0016 0.4961 0.7029; 0.1764 0.7445 0.7090; 0.9875 0.6720 0.9453; 0.1732 0.9285 0.9381; 0.3230 0.9980 0.1894; 0.4904 0.2449 0.1827; 0.3355 0.1606 0.4480; 0.5036 0.4070 0.4433; 0.3231 0.0089 0.6927; 0.4994 0.2536 0.7204; 0.3219 0.1584 0.9448; 0.4871 0.4248 0.9455; 0.3228 0.4890 0.1999; 0.5036 0.7563 0.1872; 0.3353 0.6709 0.4311; 0.5031 0.9133 0.4452; 0.3402 0.5062 0.6918; 0.4960 0.7500 0.7141; 0.3330 0.6589 0.9708; 0.5008 0.9288 0.9506; 0.6654 0.9931 0.1937; 0.8393 0.2443 0.1988; 0.6632 0.1667 0.4435; 0.8340 0.4155 0.4468; 0.6629 0.0007 0.6943; 0.8354 0.2465 0.6963; 0.6723 0.1551 0.9551; 0.8303 0.4104 0.9530; 0.6608 0.4931 0.1928; 0.8393 0.7528 0.1933; 0.6694 0.6615 0.4417; 0.8352 0.9164 0.4452; 0.6635 0.4960 0.7042; 0.8325 0.7445 0.6924; 0.6794 0.6676 0.9565; 0.8337 0.9144 0.9550"}}, "run_times": ["one phase's search with PET-MAD, and its r²SCAN+rVV10 relaxations in our DFT code, 6 runs (96 atoms): 124 to 388 s each on 8 vCPUs (AMD EPYC, AMD EPYC 9755, Intel Xeon, Intel Xeon 6975P-C).", "one route's r²SCAN+rVV10 relaxations and elastic bands in our DFT code, with starts and steps from PET-MAD (96 atoms): 933 s on 8 vCPUs (AMD EPYC 9755).", "r²SCAN+rVV10 single points in our DFT code, with a search for lower electronic states and Bader charges (96 atoms): 821 s on 8 vCPUs (AMD EPYC 9755).", "the phases, bands and saddle relaxed again in r²SCAN, in our DFT code, with steps from PET-MAD (96 atoms): 786 s on 8 vCPUs (AMD EPYC 9755).", "r²SCAN single points in our DFT code, with a search for lower electronic states (96 atoms): 665 s on 8 vCPUs (AMD EPYC 9755).", "the phases, bands and saddle relaxed again in PBEsol, in our DFT code, with steps from PET-MAD (96 atoms): 491 s on 8 vCPUs (AMD EPYC 9755).", "PBEsol single points in our DFT code, with a search for lower electronic states (96 atoms): 285 s on 8 vCPUs (AMD EPYC 9755).", "the phases, bands and saddle relaxed again in LDA, in our DFT code, with steps from PET-MAD (96 atoms): 554 s on 8 vCPUs (AMD EPYC 9755).", "LDA single points in our DFT code, with a search for lower electronic states (96 atoms): 200 s on 8 vCPUs (AMD EPYC 9755).", "HSE06 single points in our DFT code, with a search for lower electronic states (96 atoms): 82 s on one H100."]}